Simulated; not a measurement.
{"guest": "Mo", "face": "TiN(100)", "about": "Mo in place of N, from the face inwards. That bears on whether it gathers at the face of a growing film of TiN, or is buried in it.", "method": "Plane-wave PAW DFT in VASP 6.6.1, with its usual datasets at 450 eV. rev-vdW-DF2 made the structures, from the proposals of the learned potential PET-MAD. RPBE, BEEF-vdW and r²SCAN+rVV10 are single points on those, with all lengths scaled to each one's own lattice. The face is an ideal one, in a small cell with no other defect, and energies are electronic unless they say otherwise. The slab is Ti48N48, 10.6 Å thick with its lowest 32 atoms held, in a cell of 0.72 nm² by 24.1 Å. Its k-mesh is 3×3 for structures and 4×4 shifted for energies, which are extrapolated from a Gaussian smearing of 0.2 eV, and have a dipole correction. The slab's runs have no spin, and each state was tested for a magnet from one start in rev-vdW-DF2. Against rev-vdW-DF2's, lengths are +1.1% in RPBE, +0.6% in BEEF-vdW, +0.0% in r²SCAN+rVV10. The guest is counted from solid Mo, and the atom that it replaces from NH3 less 3/2 H2, in the gas, which needn't be in equilibrium with this compound.", "search": "One N atom was replaced in each of 3 of its planes. At each site, PET-MAD relaxed 32 starts up to 1.5 Å off the site, and DFT the lowest one or two that stayed within 2.4 Å of it and left the other atoms on theirs. Any structure in which whole planes of the film had slid was set aside, even if lower, since these values are for the unfaulted film. The guest may be lower between the atoms, on top of the face, or where a neighbour has filled the site, none of which is sought here, and nor is any barrier.", "known_errors": ["Our check against measurements, mostly quoted ones, had only lone atoms in pure metals, with no halogen and only two on a lattice site. It added the interstitials' zero-point energies. For the deepest H's energy against the enthalpy of solution in the bulk, in 14 cases (H), rev-vdW-DF2 was off by a mean 0.11 eV (24% of their mean size), and by 21% in the changes between them, which met our mark. The first figure is 42% in RPBE, 52% in BEEF-vdW and 23% in r²SCAN+rVV10. For the face's state against the deepest, beside the enthalpy of segregation, in 15 cases (C, S, Si and H), rev-vdW-DF2 was off by a mean 0.29 eV (23% of their mean size), and by 56% in the changes between them, which missed our mark. The first figure is 25% in RPBE, 25% in BEEF-vdW and 30% in r²SCAN+rVV10. Those on a lattice site were off by 0.70 eV (50%) and 0.75 eV (79%), against measurements that we had marked beforehand as weak.", "In random samples, the differences between a case's states and tops moved by a mean 0.01 eV (1% of their mean size) and at most 0.10 eV, in 174 cases, with two more k-points each way in rev-vdW-DF2. Lone atoms' formation energies then moved by a mean 0.01 eV (1% of their mean size) and at most 0.14 eV, in 171 cases. The Bader charges' grid wasn't tested.", "Our DFT code, a second code with its own datasets, differed on the energies between states and tops by a mean 0.02 eV (1% of their mean size) and at most 0.14 eV, in 122 cases, and in r²SCAN+rVV10 by a mean 0.02 eV (1% of their mean size) and at most 0.15 eV, in 122 cases. It didn't repeat the formation energies.", "On lattice sites, a larger slab moved those differences in rev-vdW-DF2 by a mean 0.11 eV (13% of their mean size) and at most 0.53 eV, in 18 cases, and the formation energies by a mean 0.09 eV (5% of their mean size) and at most 0.59 eV, in 20 cases.", "Between the atoms, a larger slab moved those differences in rev-vdW-DF2 by a mean 0.08 eV (4% of their mean size) and at most 0.37 eV, in 9 cases, and the formation energies by a mean 0.05 eV (4% of their mean size) and at most 0.20 eV, in 9 cases.", "With three times the starts, on the same potential, 1 of 119 states and 1 of 15 tops were new or over 0.05 eV lower."], "sites": [{"site_under_the_outermost_atoms_Å": 0.0, "the_guest_lies": "beside or over the vacancy, rather than in it", "formation_energy_eV": {"rev-vdW-DF2": 5.12, "RPBE": 4.43, "BEEF-vdW": 4.76, "r²SCAN+rVV10": 5.26, "range": "0.83 eV, 17% of their mean size", "signs": "agree"}, "energy_over_that_at_4.3_Å_eV": {"rev-vdW-DF2": -4.9, "RPBE": -4.59, "BEEF-vdW": -4.75, "r²SCAN+rVV10": -5.16, "range": "0.57 eV, 12% of their mean size", "signs": "agree"}, "in_rev-vdW-DF2": {"move_off_the_site_Å": 1.1, "height_over_the_clean_face's_outermost_atoms_Å": 1.1, "nearest_neighbours_Å": {"Ti": [2.49, 2.49, 2.49, 2.49]}, "bader_charge_e": -0.95, "largest_move_of_a_film_atom_Å": 0.08, "it_and_its_neighbours_Å": "Mo 0.00 0.00 1.10; Ti 0.00 2.17 -0.12; Ti -2.17 0.00 -0.12; Ti 2.17 0.00 -0.12; Ti 0.00 -2.17 -0.12"}}, {"site_under_the_outermost_atoms_Å": 2.1, "the_guest_lies": "in the site", "formation_energy_eV": {"rev-vdW-DF2": 10.29, "RPBE": 9.38, "BEEF-vdW": 9.83, "r²SCAN+rVV10": 10.66, "range": "1.28 eV, 13% of their mean size", "signs": "agree"}, "energy_over_that_at_4.3_Å_eV": {"signs": "agree"}, "in_rev-vdW-DF2": {"move_off_the_site_Å": 0.75, "height_over_the_clean_face's_outermost_atoms_Å": -2.46, "nearest_neighbours_Å": {"Ti": [2.19, 2.19, 2.28, 2.53, 2.53, 2.53, 2.89], "N": [2.35, 2.42, 2.42]}, "bader_charge_e": -0.55, "largest_move_of_a_film_atom_Å": 0.49, "it_and_its_neighbours_Å": "Mo 0.00 0.00 -2.46; Ti 2.04 0.61 -1.94; Ti -0.61 -2.04 -1.94; Ti -0.63 0.63 -4.57; N 1.64 -1.64 -2.04; N -0.49 -1.61 -4.20; N 1.61 0.49 -4.20; Ti -0.39 0.39 0.01; Ti -2.48 0.40 -2.14; Ti -0.40 2.48 -2.14; Ti 1.64 -1.64 -4.19"}}, {"site_under_the_outermost_atoms_Å": 4.3, "the_guest_lies": "beside or over the vacancy, rather than in it", "formation_energy_eV": {"rev-vdW-DF2": 10.02, "RPBE": 9.02, "BEEF-vdW": 9.51, "r²SCAN+rVV10": 10.41, "range": "1.39 eV, 14% of their mean size", "signs": "agree"}, "in_rev-vdW-DF2": {"move_off_the_site_Å": 0.93, "height_over_the_clean_face's_outermost_atoms_Å": -4.68, "nearest_neighbours_Å": {"Ti": [2.21, 2.21, 2.22, 2.71, 2.71, 2.73, 2.76], "N": [2.23, 2.29, 2.29]}, "bader_charge_e": -0.39, "largest_move_of_a_film_atom_Å": 0.55, "it_and_its_neighbours_Å": "Mo 0.00 0.00 -4.68; Ti -0.77 -1.93 -3.92; Ti 1.93 0.77 -3.92; Ti -0.79 0.79 -6.60; N 1.54 -1.54 -4.18; N 1.51 0.60 -6.29; N -0.60 -1.51 -6.29; Ti -0.52 2.61 -4.17; Ti -2.61 0.52 -4.17; Ti -0.50 0.50 -2.04; Ti 1.55 -1.55 -6.36"}}], "doubts": ["Some of these results are doubtful; see the notes after them."], "notes_on_the_results": {"doubts": ["The state at 2.1 Å isn't the lowest that was found. A structure with one of the film's atoms moved by over 1.5 Å lies 4.12 eV lower, in rev-vdW-DF2 on the structures' mesh, and such structures weren't sought for themselves."]}, "run_times": ["rev-vdW-DF2 single points on a crystal at several volumes in VASP, 2 runs (1 to 2 atoms): 353 to 486 s each on 16 vCPUs (AMD EPYC).", "RPBE single points on a crystal at several volumes in VASP, 2 runs (1 to 2 atoms): 25 to 38 s each on 16 vCPUs (AMD EPYC).", "BEEF-vdW single points on a crystal at several volumes in VASP, 2 runs (1 to 2 atoms): 399 to 420 s each on 16 vCPUs (AMD EPYC).", "r²SCAN+rVV10 single points on a crystal at several volumes in VASP, 2 runs (1 to 2 atoms): 94 to 128 s each on 16 vCPUs (AMD EPYC).", "a search with the learned potential PET-MAD, 4 runs (96 atoms): 50 to 104 s each on 16 vCPUs (AMD EPYC).", "rev-vdW-DF2 relaxation of a slab in VASP, with the learned potential PET-MAD choosing the steps, 7 runs (96 atoms): 1,741 to 4,215 s each on 16 vCPUs (AMD EPYC).", "rev-vdW-DF2 single point on a slab in VASP, with Bader's charges by critic2, 5 runs (96 atoms): 1,189 to 2,083 s each on 16 vCPUs (AMD EPYC).", "RPBE, BEEF-vdW and r²SCAN+rVV10 single points on a slab in VASP, 4 runs (96 atoms): 3,178 to 6,830 s each on 16 vCPUs (AMD EPYC, Intel Xeon).", "rev-vdW-DF2 test for spin in VASP, 4 runs (96 atoms): 3,173 to 21,938 s each on 16 vCPUs (AMD EPYC).", "rev-vdW-DF2 relaxation of a molecule, and its single points in four functionals, in VASP, 2 runs (2 to 4 atoms): 132 to 197 s each on 16 vCPUs (AMD EPYC, Intel Xeon)."]}